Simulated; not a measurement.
{"formula": "LiBH4", "space_group": "Ama2", "property": "band gap", "method": {"name": "HSE06, without phonons or spin–orbit coupling, but for the values that name the coupling", "program": "dft"}, "notes": ["HSE06's band edges were sought on its k-mesh, at points where the ground state's bands lie at or near their edges, and where its own levels pointed to a narrower gap. So a place that symmetry doesn't fix is usually taken from those bands, and is only rough.", "Coordinates of k are in the reciprocal axes of the conventional cell.", "The remaining notes are on the crystal's structure and ground state.", "A real form can lie above another if it is made at high pressure or temperature. DFT can also misrank two forms, as r²SCAN puts rutile above anatase, and hcp Co above bcc."], "caution": "The crystal's structure or ground state is in some doubt; see the notes after the results.", "values": {"band_gap_eV": 6.75, "gap_type": "indirect", "valence_top_at": "near k = (0, 0.28, 0.32)", "conduction_bottom_at": "zone-boundary point k = (0, 1, 0)", "least_direct_gap_eV": 7.54, "least_direct_gap_at": "zone-boundary point k = (0, 1, 0)", "band_gap_with_spin_orbit_eV": 6.75}, "structure": {"cell": {"a": 6.275, "b": 5.653, "c": 5.642}, "sites": [["Li", "4a", 0, 0, 0], ["B", "4b", 0.25, 0.2359, 0.2385], ["H", "4b", 0.25, 0.0206, 0.2398], ["H", "4b", 0.25, 0.2878, 0.4473], ["H", "8c", 0.0922, 0.3152, 0.1408]], "relaxed_in": "r²SCAN", "starting_structure": "a calculated one from the Materials Project"}, "ground_state": {"method": "r²SCAN", "program": "dft", "energy_above_hull_meV_per_atom": 20, "band_gap_eV": 5.94, "magnetic_order": "none"}, "notes_on_the_results": {"notes": ["Spin–orbit coupling doesn't change the gap in r²SCAN on this structure, and so is taken not to change HSE06's.", "The remaining notes are on the crystal's structure and ground state.", "The crystal lies 20 meV per atom above another structure of this formula, one from the Materials Project in space group Pnma."], "on_the_method": {"known_error": "In our tests on 19 crystals other than halides to which it gave over 6 eV, HSE06 missed the measured gap, mostly an edge of absorption, by 0.65 eV on average, and was usually too narrow."}}, "run_times": {"this_property": ["HSE06 single point with band energies (12 atoms, 75 k-points, bands at 5 k-points): 8 s on 16 vCPUs (AMD EPYC).", "r²SCAN+SOC single point with band energies (12 atoms, 96 k-points, with a search for the band edges over many further k-points): 9 s on 16 vCPUs (AMD EPYC).", "Together these used 4.5 vCPU-minutes.", "Of these, the runs added for a study of the band edges with spin–orbit coupling (methods run: r²SCAN+SOC) used 2.4 vCPU-minutes.", "A calculation may also rest on runs that weren't added for it."]}}